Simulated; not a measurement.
{"material": "amorphous HfAl₂O₅", "defect": "interstitial Cl", "method": "These results are calculated by density functional theory, in the hybrid HSE06 unless a key names another functional. The film is modelled by 6 periodic cells, with no surface, which were chosen from 8 for a low energy and a wide gap. First the learned potential PET-MAD-S 1.6 quenched them from the melt at about 70 K/ps, with springs to keep hot anions from pairing. r²SCAN then aged each by keeping whichever of over 100 local disturbances lowered it, and r²SCAN+rVV10 relaxed it to zero stress. Plain r²SCAN then relaxed its atoms once more. Each site is a random hollow of a cell. The film only relaxes about the defect, and isn't melted or annealed with it, so an impurity that was there during growth may be bonded otherwise. The search can move the defect by a bond or more, and to another place at each charge. Our plane-wave PAW DFT code relaxed each charge at fixed volume and spin, first in r²SCAN (500 eV) from distorted starts and from the neighbouring charges' structures, and then in HSE06 (450 eV) from the best of those, at the k-point (¼, ¼, ¼), with Γ too for the band edges. Spin–orbit coupling and zero-point motion are left out. Charged cells have Kumagai and Oba's correction, and vertical levels that of Gake et al., both in our own code, with the film's dielectric constants from perturbation theory in r²SCAN, at Γ in one to three of its cells.", "known_error": "In our tests, mostly on vacancies, H and main-group guests in oxides and nitrides, a site's thermodynamic level in HSE06 moved by 0.05 eV in VASP at the same structures (root mean square), by 0.2 in a cell four times as large, and by 0.2 with 60% more starts, which moved a mean of six sites by 0.1. Most hardly moved, and a few by 1 eV or more. Those starts moved HSE06's vertical levels by 0.4 eV, and formation energies in both HSE06 and r²SCAN by 0.2, apart from two sites in Si₃N₄. Where we compared them, HSE06's gaps of such cells lay from about 1.5 eV under measured ones (SiO₂ and AlN) to about 1 over (Nb₂O₅), so whether a level near an edge is in a real film's gap isn't settled.", "check_against_measurements": "In HSE06, eleven vertical levels in amorphous oxides were 0.9 eV from measured absorption, photoemission and detrapping energies (root mean square), which misses our bar of 0.6, though an absorption also has the attraction that these leave out. The error in a change was 1.2 eV, against 2.1 for predicting none. HSE06's thermodynamic levels in two silicate glasses failed against redox potentials in melts: under 80% of pairs were in order, and changes were worse than predicting none. A melt compensates each charge and these cells don't, and the errors follow the defect's charge, by about 1 eV for each unit.", "definitions": "A level is the Fermi level at which two relaxed charges are equal in energy, whatever barrier lies between them. A vertical level keeps the atoms of its first charge, and has no attraction between electron and hole. Each method's edges are its own highest filled and lowest empty levels of the same cell with nothing added. They can be tail states, and they and the film's own traps can lie on the miscoordinated atoms that a fast quench leaves. U is the level at which a charge gains an electron less that at which it loses one. It is given only at sites where every carrier is on or beside the defect, so its mean needn't be the difference of the mean levels. A carrier counts as spread if under about half of it lies in a sphere of 15 atoms' volume. So small a cell can't hold a shallow, hydrogen-like state. A state with no unpaired electron is spin-restricted. Each method has its own state of each charge, which is the lowest that it found, except that one with a spread carrier has to be 0.7 eV lower to count, and one with a carrier trapped elsewhere 0.5 eV. Charges that weren't tried can be lower, as the film itself can trap further carriers. A bond is any contact within 0.45 Å of the covalent radii's sum that no third atom bridges at over 80°. Formation energies have the Fermi level at the method's own valence edge, and exchange atoms with Cl₂ molecules. They leave out what the glass itself gained, where undoing the defect shows a gain. An atom's spin or share is that in its Voronoi cell.", "charges_tried": ["+1", "0", "−1"], "site": "1 of 6", "place_angstrom": [6.78, 8.63, 3.85], "the_host_cells_atoms_by_number_of_bonds_in_r2scan": {"Al": {"4": 7, "5": 19, "6": 2}, "Hf": {"5": 1, "6": 4, "7": 8, "8": 1}, "O": {"2": 2, "3": 48, "4": 20}}, "structure_before_relaxing_made_from_the_r2scan_host": {"lattice_angstrom": [[10.701, 0.429, -0.087], [0.432, 10.55, 0.058], [-0.091, 0.06, 11.03]], "positions_angstrom": {"Al1": [8.18, 1.33, 3.96], "Al2": [1.84, 8.14, 5.42], "Al3": [6.03, 7.65, 1.26], "Al4": [7.5, 6.1, 3.25], "Al5": [4.05, 1.26, 1.24], "Al6": [1.04, 1.0, 4.58], "Al7": [5.02, 3.07, 10.17], "Al8": [5.67, 1.06, 7.17], "Al9": [3.54, 5.79, 11.49], "Al10": [9.41, 4.62, 0.32], "Al11": [4.93, 4.91, 3.36], "Al12": [7.87, 7.43, 9.69], "Al13": [9.04, 1.75, 6.68], "Al14": [6.92, 3.25, 7.72], "Al15": [5.75, 8.58, 8.24], "Al16": [3.57, 0.97, 8.9], "Al17": [7.53, 7.32, 6.59], "Al18": [1.52, 2.68, 6.97], "Al19": [4.56, 9.72, 5.93], "Al20": [3.55, 9.8, 3.42], "Al21": [8.38, 9.15, 2.15], "Al22": [6.75, 5.09, 10.49], "Al23": [5.56, 7.41, 4.66], "Al24": [1.27, 4.99, 5.55], "Al25": [7.17, 3.0, 2.05], "Al26": [10.53, 2.21, 2.16], "Al27": [9.54, 9.46, 4.95], "Al28": [5.02, 1.67, 4.08], "Hf29": [1.59, 10.29, 7.63], "Hf30": [3.28, 8.94, -0.15], "Hf31": [6.68, 10.73, 10.71], "Hf32": [8.6, 4.65, 5.59], "Hf33": [10.26, 10.85, 10.45], "Hf34": [10.01, 4.77, 8.39], "Hf35": [0.98, 8.99, 2.26], "Hf36": [10.34, 6.63, 2.71], "Hf37": [1.98, 3.88, 2.41], "Hf38": [4.54, 4.37, 6.23], "Hf39": [2.85, 7.07, 8.22], "Hf40": [10.35, 7.93, 7.48], "Hf41": [1.39, 2.87, 10.62], "Hf42": [0.49, 6.99, 10.68], "O43": [7.77, 4.12, 0.75], "O44": [2.21, -0.12, 9.38], "O45": [5.91, 6.91, 2.87], "O46": [2.28, 8.47, 3.8], "O47": [3.92, 5.57, 7.66], "O48": [8.78, 2.19, 2.43], "O49": [4.36, 7.45, 0.81], "O50": [1.09, 3.23, 8.57], "O51": [11.25, 6.41, 8.71], "O52": [6.91, 9.18, 9.52], "O53": [6.84, 9.27, 1.28], "O54": [7.34, 1.5, 7.35], "O55": [7.25, 6.62, 4.98], "O56": [9.96, 6.26, 0.68], "O57": [0.4, 1.39, 6.24], "O58": [4.9, 4.82, 10.82], "O59": [1.22, 8.4, 8.51], "O60": [2.63, 2.28, 1.32], "O61": [0.47, 9.01, 6.15], "O62": [5.11, 2.75, 7.21], "O63": [5.61, 2.14, 0.77], "O64": [2.95, 10.68, 4.95], "O65": [8.56, 2.8, 5.08], "O66": [6.7, 4.52, 6.45], "O67": [4.15, 0.7, 2.89], "O68": [4.6, 5.9, 4.83], "O69": [1.1, 2.42, 3.57], "O70": [1.18, 7.02, 1.69], "O71": [2.02, 4.62, 0.33], "O72": [8.42, 10.05, 3.61], "O73": [3.07, 8.68, 6.64], "O74": [6.48, 3.74, 9.33], "O75": [4.26, 8.16, 9.1], "O76": [5.04, 10.22, 7.71], "O77": [9.79, 9.53, 1.17], "O78": [8.03, 0.95, 10.65], "O79": [5.19, 0.65, 5.5], "O80": [3.66, 5.06, 2.17], "O81": [6.91, 6.78, 0.01], "O82": [4.58, 10.53, 11.15], "O83": [8.78, 3.42, 7.53], "O84": [1.17, 5.21, 3.82], "O85": [10.11, 3.74, 10.13], "O86": [3.32, 2.5, 9.88], "O87": [9.06, 6.25, 7.04], "O88": [5.36, 1.34, 9.22], "O89": [10.69, 4.52, 6.23], "O90": [0.11, 0.19, 3.27], "O91": [10.96, 1.52, 0.46], "O92": [6.58, 1.87, 3.36], "O93": [1.4, 6.61, 6.29], "O94": [8.47, 5.59, 9.7], "O95": [8.94, 0.54, 5.42], "O96": [8.76, 8.59, 6.32], "O97": [2.52, 6.86, 10.29], "O98": [2.85, 9.69, 1.76], "O99": [2.57, 1.3, 7.43], "O100": [10.47, 8.35, 3.78], "O101": [6.9, 7.16, 8.23], "O102": [4.43, 3.36, 4.22], "O103": [6.62, 4.52, 2.99], "O104": [9.51, 8.24, 9.44], "O105": [2.5, 3.84, 6.05], "O106": [8.4, 7.4, 2.43], "O107": [5.84, 8.25, 6.37], "O108": [10.1, 0.73, 8.36], "O109": [1.08, 8.97, 11.05], "O110": [10.76, 3.94, 1.51], "O111": [9.09, 5.32, 3.73], "O112": [4.79, 8.92, 4.29], "Cl113": [6.78, 8.63, 3.85]}}, "gap_in_hse06_ev": 5.98, "gap_in_r2scan_ev": 4.72, "levels": [{"charges": "+1/0", "above_valence_edge_in_hse06_ev": 1.77, "below_conduction_edge_in_hse06_ev": 4.21, "above_valence_edge_in_r2scan_ev": 0.7, "notes_on_hse06": ["Here a carrier lies mainly on the film's atoms beyond the defect's first neighbours at charge 0, in a trap that the film has anyway or that the defect made."]}, {"charges": "0/−1", "above_valence_edge_in_hse06_ev": 1.25, "below_conduction_edge_in_hse06_ev": 4.73, "above_valence_edge_in_r2scan_ev": 0.52, "notes_on_hse06": ["Here a carrier lies mainly on the film's atoms beyond the defect's first neighbours at charge 0, in a trap that the film has anyway or that the defect made."]}, {"charges": "+1/−1", "above_valence_edge_in_hse06_ev": 1.51, "below_conduction_edge_in_hse06_ev": 4.47, "above_valence_edge_in_r2scan_ev": 0.61}], "vertical_levels": [{"from_charge": "+1", "to_charge": "0", "above_valence_edge_in_hse06_ev": 5.95, "below_conduction_edge_in_hse06_ev": 0.03}], "states_in_hse06": [{"charge": "+1", "unpaired_electrons": 0, "carriers": "on or beside the defect", "lowest_of_the_charges_tried_at_fermi_levels": "below 1.51 eV", "formation_energy_in_hse06_ev": -0.02, "formation_energy_in_r2scan_ev": 0.56, "correction_included_in_hse06_ev": 0.32, "bonds_of_the_added_Cl": "O at 1.74 Å", "new_bonds_between_anions": ["O72–Cl113 at 1.74 Å"], "other_minima": [{"uncorrected_energy_over_this_in_hse06_ev": 0.05, "unpaired_electrons": 0}], "unpaired_electrons_tried_in_either_method": [0, 2], "starts": {"HSE06": 2, "r²SCAN": 24}, "largest_force_ev_per_angstrom": 0.026, "relaxed_positions_of_atoms_that_moved_over_0.15_angstrom": {"Al1": [8.23, 1.52, 3.95], "Al19": [4.3, 9.99, 5.98], "Al21": [8.42, 9.03, 1.97], "O79": [4.97, 0.85, 5.54], "O112": [4.75, 9.01, 4.42], "Cl113": [6.79, 9.62, 4.01]}}, {"charge": "0", "unpaired_electrons": 1, "carriers": "some trapped elsewhere in the film", "formation_energy_in_hse06_ev": 1.75, "formation_energy_in_r2scan_ev": 1.26, "bonds_of_the_added_Cl": "Al at 2.27, Al at 2.52 Å", "atoms_with_most_spin": [{"atom": "O94", "spin": 0.5, "from_the_added_atom_angstrom": 6.8, "bonds": "Al at 1.92, Al at 1.97, Hf at 2.21 Å"}, {"atom": "O56", "spin": 0.45, "from_the_added_atom_angstrom": 5.7, "bonds": "Al at 1.73, Hf at 2.03 Å"}], "other_minima": [{"uncorrected_energy_over_this_in_hse06_ev": 0.09, "unpaired_electrons": 1}], "unpaired_electrons_tried_in_either_method": [1], "starts": {"HSE06": 2, "r²SCAN": 21}, "largest_force_ev_per_angstrom": 0.029, "relaxed_positions_of_atoms_that_moved_over_0.15_angstrom": {"Al1": [8.19, 1.77, 3.99], "Al2": [2.01, 8.38, 5.35], "Al10": [9.47, 4.43, 0.56], "Al19": [4.65, 9.6, 6.06], "Al21": [8.49, 8.98, 2.19], "Al24": [1.26, 5.19, 5.62], "Al25": [6.96, 3.01, 1.94], "Al26": [10.21, 1.91, 1.7], "Al27": [9.5, 9.48, 5.16], "Hf32": [8.77, 4.86, 5.59], "Hf33": [10.13, 10.56, 10.19], "Hf36": [10.42, 6.84, 3.3], "Hf37": [1.95, 3.73, 2.53], "Hf40": [10.5, 7.73, 7.21], "O46": [1.57, 7.85, 3.78], "O47": [4.16, 5.71, 7.76], "O48": [8.56, 2.1, 2.26], "O50": [1.05, 3.07, 8.58], "O54": [7.33, 1.52, 7.15], "O56": [9.79, 6.1, 0.24], "O60": [2.56, 2.13, 1.28], "O64": [2.47, 10.2, 4.7], "O65": [8.8, 2.95, 5.09], "O69": [1.75, 2.42, 3.96], "O70": [0.66, 6.98, 1.65], "O72": [9.88, 8.92, 3.51], "O73": [3.1, 8.88, 6.75], "O77": [9.7, 9.76, 1.16], "O78": [8.02, 0.93, 10.42], "O79": [4.93, 0.66, 5.52], "O87": [8.96, 6.19, 7.24], "O89": [10.8, 4.5, 6.34], "O90": [0.09, 0.41, 3.04], "O91": [10.86, 1.37, 0.15], "O92": [6.53, 2.0, 3.48], "O93": [1.84, 6.75, 6.4], "O95": [8.86, 0.62, 5.15], "O96": [8.76, 8.64, 6.53], "O98": [2.83, 9.5, 1.89], "O100": [10.37, 6.78, 5.32], "O103": [6.53, 4.55, 2.85], "O104": [9.52, 8.37, 9.63], "O105": [2.55, 4.04, 6.23], "O106": [8.55, 7.22, 2.32], "O108": [9.99, 0.68, 8.17], "O110": [10.73, 3.64, 1.64], "O111": [9.08, 5.21, 3.6], "O112": [4.46, 8.75, 4.41], "Cl113": [7.27, 9.6, 4.0]}}, {"charge": "−1", "unpaired_electrons": 0, "lowest_of_the_charges_tried_at_fermi_levels": "above 1.51 eV", "formation_energy_in_hse06_ev": 3.0, "formation_energy_in_r2scan_ev": 1.78, "correction_included_in_hse06_ev": -0.17, "bonds_of_the_added_Cl": "Al at 2.22, Al at 2.45 Å", "unpaired_electrons_tried_in_either_method": [0], "starts": {"HSE06": 1, "r²SCAN": 13}, "largest_force_ev_per_angstrom": 0.036, "relaxed_positions_of_atoms_that_moved_over_0.15_angstrom": {"Al1": [8.17, 1.75, 4.01], "Al2": [2.06, 8.27, 5.42], "Al10": [9.43, 4.51, 0.51], "Al21": [8.49, 9.03, 2.17], "Al24": [1.22, 5.14, 5.51], "Al25": [6.95, 2.99, 1.95], "Al26": [10.22, 1.88, 1.72], "Hf32": [8.75, 4.87, 5.57], "Hf33": [10.15, 10.49, 10.16], "Hf35": [0.92, 9.11, 2.15], "Hf36": [10.32, 6.73, 3.04], "Hf37": [1.93, 3.74, 2.47], "Hf40": [10.54, 7.65, 7.11], "Hf42": [0.46, 6.79, 10.81], "O46": [2.11, 8.44, 3.73], "O47": [4.1, 5.7, 7.75], "O48": [8.57, 2.06, 2.29], "O54": [7.34, 1.53, 7.18], "O56": [10.13, 6.0, 0.96], "O59": [1.13, 8.39, 8.38], "O61": [0.51, 8.97, 5.99], "O64": [2.79, 10.53, 4.96], "O65": [8.76, 2.94, 5.11], "O69": [1.69, 2.57, 3.98], "O70": [0.98, 7.13, 1.8], "O72": [10.03, 8.82, 3.47], "O73": [3.12, 8.8, 6.76], "O77": [9.72, 9.84, 1.21], "O78": [8.06, 0.89, 10.37], "O79": [5.05, 0.7, 5.54], "O87": [8.96, 6.21, 7.22], "O90": [0.2, 0.45, 3.11], "O91": [10.87, 1.29, 0.17], "O92": [6.52, 2.01, 3.48], "O93": [1.82, 6.68, 6.33], "O95": [8.9, 0.61, 5.16], "O96": [8.82, 8.63, 6.5], "O100": [10.35, 6.74, 5.17], "O103": [6.47, 4.55, 2.83], "O104": [9.5, 8.3, 9.91], "O105": [2.52, 4.04, 6.2], "O106": [8.41, 7.29, 2.32], "O108": [10.0, 0.66, 8.14], "O110": [10.77, 3.56, 1.59], "O111": [8.98, 5.17, 3.55], "O112": [4.59, 8.83, 4.41], "Cl113": [7.39, 9.65, 3.99]}}]}